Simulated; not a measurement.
{"formula": "Cs4AuH2Cl", "space_group": "P2/m", "property": "Mössbauer parameters", "of": {"nucleus": "197Au"}, "method": {"name": "r²SCAN+rVV10", "program": "dft", "known_error": "Those of linear gold(I) were 11 to 38% too small, and those of square-planar gold(III) up to 1.9 mm/s off, most of all where the measured one is near zero."}, "notes": ["Spin–orbit coupling is left out, which can move the gradients at and beside Au. In our tests it moved some heavy elements' by next to nothing, and Bi's in Bi₂Se₃ by over half.", "The line was fitted to shifts from −1.47 to +2.45 mm/s, so one outside that range may be further off.", "The remaining notes are on the crystal's structure and ground state.", "In our tests on compounds of Rh, Ir, Pd, Pt or Au with oxygen or a halogen, the gap in r²SCAN+rVV10 was typically 30 to 50% narrower than HSE06's, which may itself be too wide."], "values": {"sites": {"Au": {"isomer_shift_mm_per_s": null, "quadrupole_splitting_mm_per_s": 0.22, "Vzz_1e21_V_per_m2": 2.01, "asymmetry": 0.48, "Vzz_axis": "at 59° to its shortest bond (to Cs)"}}}, "structure": {"cell": {"a": 8.166, "b": 4.672, "c": 8.219, "beta": 109.06}, "sites": [["Cs", "2m", 0.2459, 0, 0.722], ["Cs", "2n", 0.2679, 0.5, 0.283], ["Au", "1a", 0, 0, 0], ["H", "1f", 0, 0.5, 0.5], ["H", "1g", 0.5, 0, 0.5], ["Cl", "1e", 0.5, 0.5, 0]], "relaxed_in": "r²SCAN+rVV10", "starting_structure": "a calculated one from the Alexandria database"}, "ground_state": {"method": "r²SCAN+rVV10", "program": "dft", "energy_above_hull_meV_per_atom": 51, "magnetic_order": "none"}, "notes_on_the_results": {"notes": ["The parameters are for atoms at rest. Velocities are for the γ ray of 77.3 keV. The splitting has the sign of eQVzz, for the ground level's tabulated quadrupole moment Q of +547 mb (Stone, IAEA, INDC(NDS)-0833, 2021).", "At Au the isomer shift comes out as +9.16 mm/s.", "By Löwdin's projections in the DFT code, Au's d orbitals hold 9.81 electrons, and dxy + dx²−y² − (dxz + dyz)/2 − dz² is +0.01, with z along the axis of Vzz. These counts move charge from anions to cations, so they compare only between sites with like neighbours, and to about 0.03 electron. A positive imbalance makes Vzz more positive, but uneven p orbitals, which aren't counted, often outweigh it.", "The isomer shift is against a source in Pt, from the density at the nucleus by a straight line that is fitted to the measured shifts of 12 sites. It misses those by nearly a fifth of their range, so the shift isn't given as a value."]}, "run_times": {"this_property": ["r²SCAN+rVV10 single point with electric field gradients (8 atoms, 120 k-points): 19 s on 4 vCPUs (Intel Xeon).", "r²SCAN+rVV10 single point (8 atoms, 120 k-points): 29 s on 4 vCPUs (Intel Xeon).", "Together these used 3.2 vCPU-minutes."]}}